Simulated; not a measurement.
{"formula": "ScNbCoRu", "space_group": "P4mm", "property": "Bader charges", "method": {"name": "r²SCAN, with Bader's analysis of the density", "program": "our DFT code", "known_error": "In our tests on over 100 crystals, our DFT code's and VASP's mean charges of an element differed by 0.01 e in the median, and by about 0.3 e at most, in perchlorates, where our DFT code's match a calculation with all the electrons."}, "notes": ["A Bader charge is not an oxidation state: in a salt it's usually smaller, and in an alloy it also counts how the atoms share the space.", "Our own script averages the atoms' charges, and gives any maximum of the density on a bond between two like atoms of a non-metal or metalloid to those atoms.", "Electrons between the atoms, as in an electride, count as an atom's unless the density has a maximum there.", "The remaining notes are on the crystal's structure and ground state.", "r²SCAN puts the magnetic metals Cr, Fe and Co too low in energy beside many of their compounds, so one that has been made can seem unstable, most of all where that element is among its competing phases.", "r²SCAN can give a metal moments that are too large, or that the real one lacks, and can choose the wrong order."], "values": {"mean_charges_e": {"Sc": 1.49, "Nb": 1.05, "Co": -1.08, "Ru": -1.45}, "mean_basin_volumes_Å3": {"Sc": 10.4, "Nb": 13.9, "Co": 17.4, "Ru": 21.0}}, "structure": {"cell": {"a": 3.138, "c": 6.367}, "sites": [["Sc", "1a", 0, 0, 0], ["Nb", "1a", 0, 0, 0.4918], ["Co", "1b", 0.5, 0.5, 0.2608], ["Ru", "1b", 0.5, 0.5, 0.729]], "relaxed_in": "r²SCAN", "starting_structure": "a calculated one from the Alexandria database"}, "ground_state": {"method": "r²SCAN", "program": "our DFT code", "energy_above_hull_meV_per_atom": 22, "magnetic_order": "ferromagnetic"}, "run_times": {"this_property": ["Our DFT code, r²SCAN single point with Bader charges (4 atoms, 3,456 k-points, spin-polarised): 2.2 min on 4 vCPUs (AMD EPYC)."]}}